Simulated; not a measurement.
{"formula": "MgIn11", "space_group": "P4/mmm", "property": "electric field gradients and quadrupole couplings", "method": {"name": "r²SCAN", "program": "dft", "known_error": "In our tests on 74 crystals, 83 quadrupole couplings of various elements lay typically 10% from the measured ones, and within 25% four times in five, though small ones can be far off."}, "notes": ["The gradients are for atoms at rest. Vzz is the tensor's principal value of largest size. A coupling is the size of eQVzz/h, for the isotope's tabulated quadrupole moment Q (Stone, IAEA, INDC(NDS)-0833, 2021). A site's number counts its element's sites in the structure's order.", "Spin–orbit coupling is left out, which can move the gradients at and beside In. In our tests it moved some heavy elements' by next to nothing, and Bi's in Bi₂Se₃ by over half."], "caution": "Some of these results are doubtful; see the notes after them.", "values": {"sites": {"Mg": {"Vzz_1e21_V_per_m2": 0.11, "asymmetry": 0.0, "isotope": "25Mg", "quadrupole_coupling_size_MHz": 0.537, "highest_NQR_line_MHz": 0.161}, "In1": {"Vzz_1e21_V_per_m2": 5.76, "asymmetry": 0.0, "Vzz_axis": "along c", "isotope": "115In", "quadrupole_coupling_size_MHz": 107, "highest_NQR_line_MHz": 17.9}, "In2": {"Vzz_1e21_V_per_m2": 5.78, "asymmetry": 0.02, "Vzz_axis": "along c", "isotope": "115In", "quadrupole_coupling_size_MHz": 108, "highest_NQR_line_MHz": 18.0}, "In3": {"Vzz_1e21_V_per_m2": 5.11, "asymmetry": 0.0, "Vzz_axis": "along c", "isotope": "115In", "quadrupole_coupling_size_MHz": 95.4, "highest_NQR_line_MHz": 15.9}, "In4": {"Vzz_1e21_V_per_m2": 4.23, "asymmetry": 0.0, "Vzz_axis": "along c", "isotope": "115In", "quadrupole_coupling_size_MHz": 79.0, "highest_NQR_line_MHz": 13.2}, "In5": {"Vzz_1e21_V_per_m2": 2.32, "asymmetry": 0.8, "Vzz_axis": "along c", "isotope": "115In", "quadrupole_coupling_size_MHz": 43.3, "highest_NQR_line_MHz": 6.83}}}, "structure": {"cell": {"a": 4.5, "c": 15.195}, "sites": [["Mg", "1a", 0, 0, 0], ["In", "1c", 0.5, 0.5, 0], ["In", "2e", 0, 0.5, 0.5], ["In", "2g", 0, 0, 0.3292], ["In", "2h", 0.5, 0.5, 0.327], ["In", "4i", 0, 0.5, 0.157]], "relaxed_in": "r²SCAN", "starting_structure": "a guess, made by putting other elements into another crystal's structure, and relaxing or resizing it with learned potentials"}, "ground_state": {"method": "r²SCAN", "program": "dft", "energy_above_hull_meV_per_atom": 8, "magnetic_order": "none"}, "notes_on_the_results": {"notes": ["At In2, a coarser mesh of k-points changes the gradient by 13%.", "At In4, a coarser mesh of k-points changes the gradient by 6%.", "By Löwdin's projections, In1's p orbital along the axis of Vzz holds 0.59 electrons, and the two across it 0.79 each on average; In2's p orbital along the axis of Vzz holds 0.52 electrons, and the two across it 0.59 each on average; In3's p orbital along the axis of Vzz holds 0.51 electrons, and the two across it 0.58 each on average. These counts move charge from anions to cations, so they compare only between sites with like neighbours, and to about 0.03 electron. In our tests such counts followed large changes of a gradient, but not always those of about 10%.", "At Mg, a coarser mesh of k-points may change the gradient by up to a quarter, or by 0.04 × 10²¹ V/m² where it is small.", "Where the asymmetry is near 1, Vzz's sign and axis say little."]}, "run_times": {"this_property": ["r²SCAN single point with electric field gradients (12 atoms, 588 k-points): 10 s on 16 vCPUs (AMD EPYC).", "r²SCAN single point with electric field gradients (12 atoms, 288 k-points): 24 s on 4 vCPUs (AMD EPYC).", "r²SCAN single point (12 atoms, 288 k-points): 37 s on 4 vCPUs (AMD EPYC).", "Together these used 6.7 vCPU-minutes."]}}